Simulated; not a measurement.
{"formula": "Ba3Pt4Sn4", "space_group": "Immm", "property": "orbital make-up of the electronic states", "method": {"name": "r²SCAN, with Löwdin's projections of the states", "program": "our DFT code", "known_error": "In our tests on 61 crystals, our DFT code and VASP agreed within 0.05 eV on a centre and 1 point on a share nine times in ten, but another choice of orbitals often changes a share by 10 to 60% of itself, and typically moves a centre by 0.1 eV, or by 0.3 for an early metal's d and 0.7 for a metal's p."}, "notes": ["Our DFT code projects the states on free atoms' orbitals, made orthogonal by Löwdin's method, and our own script averages over energy, so counts and shares are approximate.", "A shell's centre is the mean energy of the middle 80% of its filled states, over all its element's atoms, and its marks are the means around their 10% and 90% points. Its count includes its share of the bonds, so a formally empty shell has one too.", "Energies are from the Fermi level, and states are counted down to −12 eV, or −17 for Ba 5p, Sn 5s and Sn 5p. A shell may have gaps between its marks, so its centre is a mean and needn't be a level. Weight in a distant band can pull a mark far out, and the centre too.", "Densities of states are of both spins, and are converged to about 5%, except beside narrow peaks and in dips. Those at the Fermi level are averaged over about 0.1 eV, so beside a steep edge they take in its tail.", "The rest of the states lies in shells that aren't named, such as most elements' outer s, or in no orbital, as between the atoms. Most metals' empty p shells aren't projected on, so their neighbours' counts and shares take in part of that weight.", "The empty d shell of Ba is projected on for the shares, and not for the counts.", "The d shell of Ba is wide enough to take in part of the neighbours' states, so its weight at the Fermi level can be too high.", "These states are calculated without spin–orbit coupling, which would split Ba 5p, Pt 5d and Sn 5p."], "structure": {"cell": {"a": 4.677, "b": 4.89, "c": 26.583}, "sites": [["Ba", "2a", 0, 0, 0], ["Ba", "4j", 0.5, 0, 0.1494], ["Pt", "4i", 0, 0, 0.2459], ["Pt", "4j", 0.5, 0, 0.3973], ["Sn", "4i", 0, 0, 0.4464], ["Sn", "4j", 0.5, 0, 0.2966]], "relaxed_in": "r²SCAN", "starting_structure": "a calculated one from the Alexandria database"}, "values": {"filled_shells": {"Ba 5p": {"electrons_per_atom": 6.0, "centre_eV": -13.57, "lower_mark_eV": -13.7, "upper_mark_eV": -13.1}, "Pt 5d": {"electrons_per_atom": 9.2, "centre_eV": -3.0, "lower_mark_eV": -4.4, "upper_mark_eV": -1.8}, "Sn 5s": {"electrons_per_atom": 1.6, "centre_eV": -7.49, "lower_mark_eV": -9.0, "upper_mark_eV": -2.3}, "Sn 5p": {"electrons_per_atom": 3.1, "centre_eV": -2.72, "lower_mark_eV": -5.8, "upper_mark_eV": -0.4}}, "states_at_the_fermi_level_per_eV_per_atom": 0.5, "mean_states_per_eV_per_atom_in_ranges_from_the_fermi_level": {"−1.5 to 0 eV": 0.53, "−0.3 to 0 eV": 0.47, "0 to 0.3 eV": 0.58, "0 to 1.5 eV": 0.5}, "shares_at_the_fermi_level_percent": {"Sn 5p": 45, "Ba 5d": 23, "Pt 5d": 21, "Sn 5s": 3, "the rest": 9}, "states_at_the_fermi_level_per_eV_per_atom_of_its_element": {"Ba 5d": 0.42, "Pt 5d": 0.29, "Sn 5s": 0.04, "Sn 5p": 0.62}}, "ground_state": {"method": "r²SCAN", "program": "our DFT code", "energy_above_hull_meV_per_atom": 81, "magnetic_order": "none"}, "notes_on_the_results": {"notes": ["Within 1.5 eV of the Fermi level the density of states, per eV and atom and averaged over about 0.1 eV, is highest (0.71) at −0.45 eV. Within 1.5 eV of the Fermi level it is lowest (0.39) at the lower end of that range."]}, "run_times": {"this_property": ["Our DFT code, r²SCAN single point with density of states, 2 runs (11 atoms, 8×8×8 k-mesh, 14×14×14 k-mesh for the density of states): 59 s to 2.1 min each on 16 vCPUs.", "Of these, the runs added for the analysis of the shells (methods run: r²SCAN) used 16 vCPU-minutes.", "Of these, the runs added for the analysis of the Fermi level (methods run: r²SCAN) used 34 vCPU-minutes.", "A calculation may also rest on runs that weren't added for it."]}}